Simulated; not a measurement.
{"formula": "Zr12TaIn3", "space_group": "P4/mmm", "property": "orbital make-up of the electronic states", "method": {"name": "r²SCAN, with Löwdin's projections of the states", "program": "our DFT code", "known_error": "In our tests on 61 crystals, our DFT code and VASP agreed within 0.05 eV on a centre and 1 point on a share nine times in ten, but another choice of orbitals often changes a share by 10 to 60% of itself, and typically moves a centre by 0.1 eV, or by 0.3 for an early metal's d and 0.7 for a metal's p."}, "notes": ["Our DFT code projects the states on free atoms' orbitals, made orthogonal by Löwdin's method, and our own script averages over energy, so counts and shares are approximate.", "A shell's centre is the mean energy of the middle 80% of its filled states, over all its element's atoms, and its marks are the means around their 10% and 90% points. Its count includes its share of the bonds, so a formally empty shell has one too.", "Energies are from the Fermi level, and states are counted down to −17 eV. A shell may have gaps between its marks, so its centre is a mean and needn't be a level. Weight in a distant band can pull a mark far out, and the centre too.", "Densities of states are of both spins, and are converged to about 5%, except beside narrow peaks and in dips. Those at the Fermi level are averaged over about 0.1 eV, so beside a steep edge they take in its tail.", "The rest of the states lies in shells that aren't named, such as most elements' outer s, or in no orbital, as between the atoms. Most metals' empty p shells aren't projected on, so their neighbours' counts and shares take in part of that weight.", "These states are calculated without spin–orbit coupling, which would split In 5p and Ta 5d."], "values": {"filled_shells": {"Zr 4d": {"electrons_per_atom": 3.1, "centre_eV": -1.48, "lower_mark_eV": -3.4, "upper_mark_eV": -0.3}, "Ta 5d": {"electrons_per_atom": 3.9, "centre_eV": -1.63, "lower_mark_eV": -2.8, "upper_mark_eV": -0.5}, "In 5s": {"electrons_per_atom": 1.1, "centre_eV": -6.28, "lower_mark_eV": -7.1, "upper_mark_eV": -4.4}, "In 5p": {"electrons_per_atom": 2.5, "centre_eV": -2.32, "lower_mark_eV": -3.8, "upper_mark_eV": -0.9}}, "states_at_the_fermi_level_per_eV_per_atom": 0.9, "mean_states_per_eV_per_atom_in_ranges_from_the_fermi_level": {"−1.5 to 0 eV": 1.02, "−0.3 to 0 eV": 0.99, "0 to 0.3 eV": 1.03, "0 to 1.5 eV": 1.04}, "shares_at_the_fermi_level_percent": {"Zr 4d": 76, "Ta 5d": 7, "In 5p": 6, "In 5s": 1, "the rest": 10}, "states_at_the_fermi_level_per_eV_per_atom_of_its_element": {"Zr 4d": 0.92, "Ta 5d": 1.05, "In 5s": 0.025, "In 5p": 0.27}}, "structure": {"cell": {"a": 4.462, "c": 17.92}, "sites": [["Zr", "1a", 0, 0, 0], ["Zr", "1b", 0, 0, 0.5], ["Zr", "2g", 0, 0, 0.2524], ["Zr", "4i", 0, 0.5, 0.122], ["Zr", "4i", 0, 0.5, 0.3756], ["Ta", "1c", 0.5, 0.5, 0], ["In", "1d", 0.5, 0.5, 0.5], ["In", "2h", 0.5, 0.5, 0.2497]], "relaxed_in": "r²SCAN", "starting_structure": "a calculated one from the Alexandria database"}, "ground_state": {"method": "r²SCAN", "program": "our DFT code", "energy_above_hull_meV_per_atom": 49, "magnetic_order": "none"}, "notes_on_the_results": {"notes": ["Within 1.5 eV of the Fermi level the density of states, per eV and atom and averaged over about 0.1 eV, is highest (1.53) at +0.70 eV. It stays above half of that from −2.03 to +0.97 eV, which reaches beyond those 1.5 eV. Within 1.5 eV of the Fermi level it is lowest (0.67) at +1.25 eV."]}, "run_times": {"this_property": ["Our DFT code, r²SCAN single point with density of states (16 atoms, 192 k-points, 900-point k-mesh for the density of states): 66 s on 16 vCPUs (Intel Xeon)."]}}